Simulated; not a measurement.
{"formula": "AgZnRhF6", "space_group": "P-31c", "property": "lattice thermal conductivity", "of": {"temperature_K": 300}, "method": {"name": "the phonons' Boltzmann equation with three-phonon, four-phonon and isotope scattering, and wave-like tunnelling between branches, on forces from r²SCAN", "program": "The DFT code, phono3py 4.13 and FourPhonon 1.3, with our own scripts for the force constants", "known_error": "In our test of r²SCAN near 300 K on 44 crystals that are bonded in three dimensions, it lay typically 13% above single crystals' measured values and 50% above polycrystals', and one in ten was off by a factor of 2."}, "notes": ["The crystal is taken as perfectly ordered, and any mixing of its elements on one kind of site, as in a solid solution, would usually lower the conductivity, and greatly if their masses differ widely.", "The conductivity is a mean over directions, for the perfect lattice as it is at 0 K, whether or not that survives to this temperature.", "The force constants were fitted to the forces in 78 randomly displaced supercells, with Born charges found by perturbation theory with r²SCAN.", "The strongest bonds set the cubic forces' share, which says little of a loosely held atom.", "The carriers' medians are weighted by the heat that each mode carries, and that of the free path needn't be the product of the other two. These medians follow whichever modes still carry the heat, so more scattering can raise them.", "The carriers' speed along a direction is only its part that way, and the figures that name no direction are of the mean.", "Branches are counted from the lowest at each wavevector.", "The phonons' mesh has 405 wavevectors, and a listed mode's share of the heat is that of all its equivalent wavevectors together. The modes nearest Γ also stand for the longer waves that the mesh misses, so their shares, and those of the lowest frequencies, depend on the mesh. The four-phonon rates are sampled at random, so the lifetime and share of a mode that is scattered mostly that way can be far off.", "Tunnelling between branches is in the conductivity, and is left out of the shares of the heat and of the medians.", "Wavevectors q are in the reciprocal axes of the conventional cell.", "The remaining notes are on the crystal's structure and ground state.", "r²SCAN puts Cu's and Ag's filled d levels too high, so such a compound's gap is typically 1 to 2 eV too narrow, and can close."], "caution": "Some of these results are doubtful; see the notes after them.", "structure": {"cell": {"a": 5.325, "c": 10.291}, "sites": [["Ag", "2b", 0, 0, 0], ["Zn", "2c", "1/3", "2/3", 0.25], ["Rh", "2d", "2/3", "1/3", 0.25], ["F", "12i", 0.0075, 0.363, 0.6463]], "relaxed_in": "r²SCAN", "starting_structure": "a calculated one from the Alexandria database"}, "values": {"conductivity_W_per_m_K": 1.7, "conductivity_by_axis_W_per_m_K": {"a": 2.1, "b": 2.1, "c": 0.97}, "isotopically_pure_conductivity_W_per_m_K": 1.7, "conductivity_in_100_nm_grains_W_per_m_K": 1.5, "conductivity_by_axis_within_one_100_nm_grain_W_per_m_K": {"a": 1.8, "b": 1.8, "c": 0.85}, "frequency_below_which_heat_is_carried_in_100_nm_grains_cm-1": {"50%": 50, "90%": 171}, "percent_of_heat_by_the_lowest_three_branches_in_100_nm_grains": 50, "lattice_thermal_diffusivity_mm2_per_s": 0.69, "isochoric_heat_capacity_MJ_per_m3_K": 2.52, "heat_carriers": {"median_free_path_nm": 7.3, "median_speed_km_per_s": 1.7, "median_lifetime_ps": 4.2, "percent_of_heat_capacity_that_carries_half_the_heat": 1.8}, "heat_carriers_along_the_best_direction": {"median_speed_km_per_s": 1.4, "median_lifetime_ps": 4.0, "percent_of_heat_capacity_that_carries_half_the_heat": 1.0}, "heat_carriers_along_the_worst_direction": {"median_speed_km_per_s": 1.2, "median_lifetime_ps": 5.6, "percent_of_heat_capacity_that_carries_half_the_heat": 0.72}, "frequency_below_which_heat_is_carried_cm-1": {"50%": 44, "90%": 151}, "percent_of_heat_by_frequency_cm-1": {"0 to 25": 17, "25 to 50": 39, "50 to 75": 24, "75 to 100": 4, "100 to 125": 4, "125 to 150": 2, "150 to 175": 2, "175 to 200": 3, "200 to 225": 1, "over 225": 5}, "percent_of_heat_by_branch": {"1": 15, "2": 19, "3": 22, "4": 10, "5": 8, "6": 7, "7 to 54": 19}, "modes_that_carry_the_most_heat": [{"branch": 3, "at": "q = (1/9, 0, 0)", "equivalent_wavevectors": 6, "frequency_cm-1": 35, "speed_km_per_s": 4.3, "lifetime_ps": 14, "percent_of_heat": 8.1}, {"branch": 3, "at": "q = (1/9, 0, 1/5)", "equivalent_wavevectors": 12, "frequency_cm-1": 41, "speed_km_per_s": 3.9, "lifetime_ps": 6.0, "percent_of_heat": 4.8}, {"branch": 2, "at": "q = (1/9, 0, 1/5)", "equivalent_wavevectors": 12, "frequency_cm-1": 19, "speed_km_per_s": 2.1, "lifetime_ps": 18, "percent_of_heat": 4.0}, {"branch": 1, "at": "q = (1/9, 0, 1/5)", "equivalent_wavevectors": 12, "frequency_cm-1": 16, "speed_km_per_s": 1.6, "lifetime_ps": 25, "percent_of_heat": 3.2}, {"branch": 2, "at": "q = (1/9, 0, 0)", "equivalent_wavevectors": 6, "frequency_cm-1": 17, "speed_km_per_s": 2.2, "lifetime_ps": 16, "percent_of_heat": 2.5}, {"branch": 2, "at": "q = (1/9, 1/9, 0)", "equivalent_wavevectors": 6, "frequency_cm-1": 27, "speed_km_per_s": 2.0, "lifetime_ps": 21, "percent_of_heat": 2.0}, {"branch": 3, "at": "q = (0, 0, 1/5)", "equivalent_wavevectors": 2, "frequency_cm-1": 20, "speed_km_per_s": 3.0, "lifetime_ps": 23, "percent_of_heat": 1.8}, {"branch": 1, "at": "q = (1/9, 0, 0)", "equivalent_wavevectors": 6, "frequency_cm-1": 13, "speed_km_per_s": 1.5, "lifetime_ps": 26, "percent_of_heat": 1.8}], "heat_capacity_weighted_anharmonic_linewidth_percent_of_frequency": 3.6, "cubic_forces_at_classical_thermal_displacements_percent_of_harmonic": 20, "four_phonon_percent_of_heat_carrying_phonons_scattering": 15, "tunnelling_percent_of_conductivity": 17}, "ground_state": {"method": "r²SCAN", "program": "dft", "energy_above_hull_meV_per_atom": 19, "magnetic_order": "none"}, "notes_on_the_results": {"notes": ["The conductivity would be 16% higher without four-phonon scattering, and unchanged in the relaxation-time approximation.", "Our own correction for the longest sound waves, which phono3py's mesh samples poorly, gives 10% of the conductivity.", "The grains' walls are taken to scatter every phonon. The conductivity in grains includes 0.29 W/(m K) of tunnelling, which was calculated again with the walls' scattering added to the modes' widths. The values by axis within one grain include tunnelling.", "Tunnelling isn't calculated again for the mean values without four-phonon scattering and with one isotope of each element, but is held at 0.29 W/(m K).", "By the fitted force constants, the lowest optical mode at Γ is 47 cm⁻¹, moving the atoms mostly perpendicular to c, with 41% of its kinetic energy on F, 37% on Rh and 23% on Zn; and the lowest mode of the waves that double the cell, at A, is 29 cm⁻¹, moving the atoms mostly perpendicular to c, with 32% of its kinetic energy on F, 28% on Rh, 22% on Ag and 18% on Zn. Under 40 cm⁻¹ the fit can be off by tens of cm⁻¹, and can hide a weak instability. A mode can be low because its atoms are heavy, so these shares needn't show which atom is held most loosely.", "A separate calculation of its harmonic spectrum, by frozen waves, found no imaginary mode at its own wavevectors."]}, "run_times": {"this_property": ["Drawing of randomly displaced supercells: 2 s on 4 vCPUs (AMD EPYC).", "r²SCAN single point, 76 runs: from 8 s (54 atoms, 2×2×2 k-mesh) to 23 s (90 atoms, 2×2×2 k-mesh) on 16 vCPUs (AMD EPYC), summing to 17 min.", "r²SCAN single point, 6 runs (54 atoms, 6 k-points): 24 to 30 s each on 4 vCPUs (AMD EPYC), summing to 2.8 min.", "r²SCAN DFPT permittivity and Born charges with their ground state (18 atoms, 75 k-points, further k-points of its own for the field's response): 22 s on 16 vCPUs (AMD EPYC).", "phono3py and FourPhonon, phonon Boltzmann transport with three-phonon scattering and randomly sampled four-phonon processes, after a fit of force constants to given forces (18 atoms, 405 three-phonon q-points): 9.5 min on 16 vCPUs (AMD EPYC).", "Together these used 7.3 vCPU-hours."]}}